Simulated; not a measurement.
{"formula": "YbS", "space_group": "Fm-3m", "property": "a lanthanide's 4f levels, the gap with them, and whether a valence holds", "method": {"name": "r²SCAN+U on the 4f shell, starting from the crystal as relaxed in r²SCAN", "program": "our DFT code", "settings": {"U": 5, "valence": 2}, "run_in": "r²SCAN+U, with Yb²⁺ and U = 5 eV", "in_general": "The crystal is recalculated, unmoved, with U on the 4f electrons, their spins usually parallel, without spin–orbit coupling or multiplets. Gaps are mostly too narrow: at U = 5 eV, EuO gets 0.3 eV in its measured cell, against 0.9 measured (Steeneken, arXiv:1203.6771), and less if relaxed without U. Trivalent ions' 4f levels lie 1.5 to 2.5 eV too low against anions' states, which widens Ce³⁺'s gaps. Our DFT code or VASP gives the states and their weights on the 4f shell, and our own scripts steer the shell to its valence and read the levels from those weights.", "caveats": ["The U of 5 eV was chosen here among published values, partly by the measured gaps of the lanthanides' sesquioxides, which may have included this crystal.", "With a divalent lanthanide this gap also depends on the program, since VASP's gaps at the same U were 0.3 to 0.7 eV narrower in tests."]}, "structure": {"cell": {"a": 5.558}, "sites": [["Yb", "4a", 0, 0, 0], ["S", "4b", 0.5, 0.5, 0.5]], "relaxed_in": "r²SCAN", "starting_structure": "a measured one from the Crystallography Open Database"}, "values": {"band_gap_with_the_4f_electrons_by_r²SCAN+U_in_eV": 0.51, "position_of_the_highest_filled_4f_level_by_r²SCAN+U_in_eV": 2.0, "position_of_the_lowest_empty_4f_level_by_r²SCAN+U_in_eV": null, "whether_the_4f_shell_keeps_its_valence_in_r²SCAN+U": true}, "notes_on_the_results": {"notes": ["4f levels: our DFT code calculated the crystal again in r²SCAN+U, with U − J = 5 eV on Yb's 4f electrons, which are in the valence, without spin–orbit coupling and without moving an atom. It started Yb as Yb²⁺, 4f¹⁴.", "The shell keeps that count.", "The highest filled 4f level is centred 2.0 eV above the top of the filled states that are less than half 4f.", "Band gap with the 4f electrons: 0.51 eV, from states that are 75% 4f to states that are 1% 4f. Between the states that are less than half 4f, it is about 2.9 eV."]}, "run_times": {"this_calculation": ["Our DFT code, r²SCAN+U ground state and band edges (2 atoms, 7×7×7 k-mesh): 6 s on 16 vCPUs (Intel Xeon)."]}}